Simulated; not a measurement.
{"formula": "LiHoGe", "space_group": "P-62m", "property": "band gap", "method": {"name": "HSE06, without phonons or spin–orbit coupling", "program": "our DFT code", "known_error": "In our tests HSE06 closed several narrow gaps, of up to 0.3 eV, and an optical one of 0.75 eV. A zero can also be false where the real crystal has a lower symmetry."}, "notes": ["The remaining notes are on the crystal's structure and ground state.", "Ho is calculated as trivalent, with its 4f electrons held in the core, so their moment and levels are left out. Its PAW file is pslibrary's, regenerated with an added f projector that was set by agreement with VASP."], "caution": "The crystal's structure or ground state is in some doubt; see the notes after the results.", "structure": {"cell": {"a": 7.019, "c": 4.212}, "sites": [["Li", "3f", 0.233, 0, 0], ["Ho", "3g", 0.5768, 0, 0.5], ["Ge", "1b", 0, 0, 0.5], ["Ge", "2c", "1/3", "2/3", 0]], "relaxed_in": "r²SCAN", "starting_structure": "a calculated one from the Materials Project"}, "values": {"band_gap_eV": 0.0}, "ground_state": {"method": "r²SCAN", "program": "our DFT code", "energy_above_hull_meV_per_atom": 0, "band_gap_eV": 0.0, "magnetic_order_without_4f_moments": "none"}, "notes_on_the_results": {"notes": ["The valence and conduction bands overlap, by at least 0.16 eV.", "The remaining notes are on the crystal's structure and ground state.", "Learned potentials relaxed some other structures of this formula and put them higher, and DFT didn't calculate them, so one may still be lower.", "The ground state's bands, in r²SCAN, touch or overlap only slightly, and that functional can close a real gap."]}, "run_times": {"this_property": ["Our DFT code, HSE06 single point with band energies (9 atoms, 112 k-points, bands at 2 k-points): 57 s on 16 vCPUs (AMD EPYC)."]}}